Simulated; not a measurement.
{"formula": "Na2Pb2US6", "space_group": "C2/m", "property": "effective masses", "method": {"name": "r²SCAN+rVV10 without spin–orbit coupling or phonons, as the bare bands' conductivity masses, averaged over each edge's carriers at 300 K", "program": "The DFT code and BoltzTraP2 26.3.1"}, "notes": ["A carrier's mass is the harmonic mean over directions.", "The distance to the next band is the least at one k-point, among the states within 0.1 eV of the edge.", "A density-of-states mass gives the effective density of states at 300 K, and can lie under the conductivity mass where a band isn't parabolic.", "Values are capped at 50 mₑ. A heavier mass is only rough, and the interpolation's noise can make it far too light.", "In reality an actinide's 5f bands are much changed by spin–orbit coupling and by correlation, which are left out, so the figures for any edge that is made of them are only a rough guide.", "Coordinates of k are in the reciprocal axes of the conventional cell.", "The remaining notes are on the crystal's structure and ground state.", "Without spin–orbit coupling, the gap in r²SCAN+rVV10 of a compound of Pb, Bi or Po can be far wider than the real one, as it is in PbTe and Bi₂Te₃.", "With spin–orbit coupling a gap in r²SCAN+rVV10 is usually too narrow, so it needn't be nearer the real one than the gap without."], "caution": "Some of these results are doubtful; see the notes after them.", "values": {"electron_mass_mₑ": "over 50", "electron_masses_by_direction_mₑ": {"at 17° from a": "over 50", "along b": "over 50", "at 17° from the normal to the ab plane": "over 50"}, "electron_density_of_states_mass_mₑ": 33, "effective_density_of_conduction_states_at_300_K_per_cm3": 4.8e+21, "conduction_bottom_at": "zone-boundary point k = (0.5, 0.5, 0)", "distance_to_the_next_conduction_band_eV": 0.21, "hole_mass_mₑ": 0.88, "hole_masses_by_direction_mₑ": {"along b": 0.54, "at 9° from the normal to the bc plane": 0.74, "at 9° from c": 5.2}, "hole_density_of_states_mass_mₑ": 2.1, "effective_density_of_valence_states_at_300_K_per_cm3": 7.5e+19, "valence_top_at": "zone-boundary point k = (0.5, 0.5, 0)", "distance_to_the_next_valence_band_eV": 0.47}, "structure": {"cell": {"a": 7.284, "b": 12.06, "c": 6.823, "beta": 110.9}, "sites": [["Na", "4g", 0, 0.1792, 0], ["Pb", "4h", 0, 0.334, 0.5], ["U", "2c", 0, 0, 0.5], ["S", "4i", 0.2041, 0, 0.2686], ["S", "8j", 0.2266, 0.1519, 0.7325]], "relaxed_in": "r²SCAN+rVV10", "starting_structure": "a calculated one from the Alexandria database"}, "ground_state": {"method": "r²SCAN+rVV10", "program": "dft", "energy_above_hull_meV_per_atom": 51, "magnetic_order": "none"}, "notes_on_the_results": {"notes": ["Electrons, whose edge lies at the zone-boundary point k = (0.5, 0.5, 0): 330 mₑ at 17° from a, 440 along b and 1600 at 17° from the normal to the ab plane, with a harmonic mean of 510. Their density-of-states mass, with all bands and valleys, is 33.4 mₑ. At the edge's own wavevector, the next band lies 0.23 eV higher. Among the states within 0.1 eV of the edge, that vertical distance falls to about 0.21 eV.", "The gap of these bands, 0.94 eV, is well under HSE06's with spin–orbit coupling, 1.64, so their edges may be other states than the real ones, or have other shapes."], "on_the_method": {"known_error": "We have no test on bands as narrow as its electrons', whose masses depend strongly on the functional, and whose real carriers often hop as small polarons."}}, "run_times": {"this_property": ["r²SCAN+rVV10 single point with band energies, 5 runs (11 atoms, 36 k-points): from 12 s (bands at 63 k-points) to 18 s (bands at 263 k-points) on 16 vCPUs (Intel Xeon), summing to 76 s.", "BoltzTraP2, band interpolation and Boltzmann transport (11 atoms, 6 bands, 586 irreducible k-points): 6 s on 4 vCPUs (AMD EPYC).", "Together these used 21 vCPU-minutes."]}}